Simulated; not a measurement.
{"formula": "SrAgSb2", "space_group": "P4/nmm", "property": "optical response and colour of a metal", "method": {"name": "r²SCAN+rVV10", "program": "dft", "known_error": "In our tests on 21 metals, its reflectance near 633 nm missed the measured one by 4 percentage points in the median, but by 19 to 28 in copper, TiN and AuAl₂, and in an earlier test by 38 in VN."}, "notes": ["The spectrum is that of independent particles, without local fields or spin–orbit coupling. The free electrons' damping isn't calculated, but taken as 0.1 eV. The transitions between bands are smeared by 0.1 eV, and their lifetimes, which would smooth peaks and dips, are left out.", "r²SCAN+rVV10 puts the filled d bands of Ag too high, so any transitions from them begin too low, in a true metal by some tenths of an eV.", "The lowest plasmon is taken as the first energy at which ε₁ rises through zero with an ε₂ under 2, or under 5 if that zero is sharp. The strongest peak of energy loss can lie far higher."], "structure": {"origin_choice": 2, "cell": {"a": 4.451, "c": 11.157}, "sites": [["Sr", "2c", 0.25, 0.25, 0.2566], ["Ag", "2a", 0.75, 0.25, 0], ["Sb", "2b", 0.75, 0.25, 0.5], ["Sb", "2c", 0.25, 0.25, 0.8456]], "relaxed_in": "r²SCAN+rVV10", "starting_structure": "a calculated one from the Alexandria database"}, "values": {"unscreened_plasma_energy_of_free_electrons_eV": 4.12, "least_unscreened_plasma_energy_over_polarisations_eV": 2.45, "polarisation_of_plasmon_and_onset": "across c", "lowest_plasmon_eV": 2.48, "interband_onset_eV": null, "width_of_clear_window_above_plasmon_eV": 0.0, "reflectance_percent": {"450 nm": 22, "550 nm": 45, "633 nm": 63, "650 nm": 64}, "permittivity_at_633_nm": {"ε1": -3.5, "ε2": 2.6}, "dip_in_reflectance": {"wavelength_nm": 480, "reflectance_percent": 18}, "interband_ε2": {"0.5 eV": 80, "0.75 eV": 32, "1 eV": 14, "1.25 eV": 7.1, "1.5 eV": 4.3, "2 eV": 2.4, "3 eV": 6.2, "5 eV": 6.8}, "plasmonic_quality_−ε1/ε2_at_633_nm": 1.4, "colour_CIELAB": {"L*": 73, "a*": 13, "b*": 32, "C*": 35}, "sunlight_absorbed_by_an_opaque_piece_percent": 39, "daylight_through_a_10_nm_film_percent": 67, "width_of_hyperbolic_range_eV": 0.2, "absorption_of_a_small_sphere_in_water_um2_per_um3": {"400 to 700 nm": 29, "700 to 1350 nm": 7.5}, "mean_interband_ε2_from_800_to_2500_nm": 22}, "ground_state": {"method": "r²SCAN+rVV10", "program": "dft", "energy_above_hull_meV_per_atom": 72, "magnetic_order": "none"}, "notes_on_the_results": {"notes": ["A reflectance is a flat surface's at normal incidence, and the colour is that of its mirror reflection in daylight. They and ε are means over polarisations. The film is free-standing, and the sunlight is AM1.5G. The sphere is far smaller than the wavelength, and a value for a range is a mean over photon energy. The dip is the lowest clear local minimum from 390 to 750 nm, and its place is only rough.", "The crystal is so anisotropic that the film is calculated from the whole tensor of ε, and not from its mean. The film's value is the daylight that passes through flat grains which are much wider than the wavelength, averaged over all their orientations, for unpolarised light that falls face on. A single crystal 10 nm thick would pass 62 to 76%, depending on its orientation. A film whose grains are far smaller than its thickness would pass 67%, by Bruggeman's effective medium. We haven't tested either model of the grains against a measured film, and grains of a size between them can give a value outside both.", "The free electrons' plasma energy is 4.12 eV (4.7 across c and 2.5 along c). The plasmon is given for light polarised across c, where the crystal conducts best. With the transitions between bands, the lowest plasmon lies at 2.48 eV, where that polarisation's ε₁ rises through zero and ε₂, with the free electrons' part, is 2.2. With such a loss a zero counts only if its width is under a fifth of its energy, and this one's width is 0.36 eV. By axis, the lowest plasmons are: 2.48 eV across c and none under 8 eV (a zero at 1.56 eV is too damped) along c.", "Up to 8 eV, the mean ε₂ of the transitions between bands has a local peak of 15 at 3.8 eV. For light polarised across c, the ε₂ of the transitions between bands is already over 1 at 0.3 eV, the lowest energy that is looked at, so no onset is given. It is over 1 at the plasmon, so no clear window, in which it would stay under 1, opens there.", "At 633 nm, by axis, ε is −7.4 + 2.0i across c and 4.2 + 3.8i along c. Depending on the polarisation, it reflects 85% across c and 20% along c, a contrast of 65 points.", "Between 0.5 and 5 eV, a small sphere of it in water absorbs with its most prominent peak at 2.18 eV, where its cross-section for each volume is 80 μm² per μm³ and ε is −3.6 + 2.0i for the polarisation that absorbs most. The sphere's plasmon needs ε₁ near −3.5 and a small ε₂.", "From 1.90 eV to 2.10 eV the crystal is hyperbolic: ε₁ is negative for one polarisation and positive for another, and in both larger in size than ε₂. The loss matters least at 2.00 eV, where ε is −6.6 + 1.9i across c and 4.5 + 4.0i along c. Its lower end is set by the positive ε₁, and just beyond it ε is 3.6 + 3.6i along c. Its upper end is set by the positive ε₁, and just beyond it ε is 4.4 + 4.4i along c."]}, "run_times": {"this_property": ["r²SCAN+rVV10 single point with independent-particle optics (8 atoms, 256 k-points, 128-point k-mesh for the optics, 131 bands, k·p interpolation between the k-points): 1.7 min on 4 vCPUs (Intel Xeon)."]}}